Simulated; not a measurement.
{"formula": "Y2Ti2Ge2C", "space_group": "I4/mmm", "property": "electric field gradients and quadrupole couplings", "method": {"name": "r²SCAN", "program": "dft", "known_error": "In our tests on 74 crystals, none a known magnet or with a U, 83 quadrupole couplings lay typically 10% from the measured ones, but small ones can be far off, and in four salts with nearly degenerate d orbitals Fe's Mössbauer splittings were mostly 1.6 to 3 times too large."}, "notes": ["The gradients are for atoms at rest. Vzz is the tensor's principal value of largest size. A coupling is the size of eQVzz/h, for the isotope's tabulated quadrupole moment Q (Stone, IAEA, INDC(NDS)-0833, 2021).", "The gradients are those of the magnetic state, whose order, uneven filling of the orbitals or slight distortion can give a site a gradient or an asymmetry that the structure's symmetry forbids. Where it makes a site's atoms differ, the largest is given. An NQR line leaves out the hyperfine field of that order, which would split it.", "The remaining notes are on the crystal's structure and ground state.", "r²SCAN can give a metal moments that are too large, or that the real one lacks, and can choose the wrong order."], "caution": "Some of these results are doubtful; see the notes after them.", "structure": {"cell": {"a": 4.172, "c": 15.027}, "sites": [["Y", "4e", 0, 0, 0.1667], ["Ti", "4c", 0, 0.5, 0], ["Ge", "4e", 0, 0, 0.3737], ["C", "2a", 0, 0, 0]], "relaxed_in": "r²SCAN", "starting_structure": "a calculated one from the Alexandria database"}, "values": {"sites": {"Y": {"Vzz_1e21_V_per_m2": -6.03, "asymmetry": 0.0}, "Ti": {"Vzz_1e21_V_per_m2": -12.0, "asymmetry": 0.02, "Vzz_axis": "at right angles to c (towards a neighbouring C)", "isotope": "49Ti", "quadrupole_coupling_size_MHz": 71.5, "highest_NQR_line_MHz": 15.3}, "Ge": {"Vzz_1e21_V_per_m2": -0.71, "asymmetry": 0.0, "isotope": "73Ge", "quadrupole_coupling_size_MHz": 3.35, "highest_NQR_line_MHz": 0.559}, "C": {"Vzz_1e21_V_per_m2": 1.34, "asymmetry": 0.0}}}, "ground_state": {"method": "r²SCAN", "program": "dft", "energy_above_hull_meV_per_atom": 5, "magnetic_order": "ferromagnetic"}, "notes_on_the_results": {"notes": ["Among the atoms of Ti, Vzz lies along 2 different directions.", "At Y, Ge and C, a coarser mesh of k-points may change the gradient by up to a quarter, or by 0.04 × 10²¹ V/m² where it is small."]}, "run_times": {"this_property": ["r²SCAN single point with electric field gradients, 2 runs (7 atoms, spin-polarised): 38 s (1,728 k-points) and 60 s (3,087 k-points) on 16 vCPUs (AMD EPYC)."]}}